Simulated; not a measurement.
{"formula": "LaY2", "space_group": "C2/m", "property": "relaxed structure and formation energy", "method": {"name": "r²SCAN", "program": "dft", "known_error": "On alloys and other crystals with few anions or none in our tests, it missed measured formation enthalpies by 0.05 eV per atom and volumes by 1.5% on average. Its competing phases and elements may have used any of our builds. Put on one zero, their energies agreed within 0.13 meV per atom in nine of ten, but about one magnetic run in fifty ended in another state."}, "notes": ["A learned potential took the relaxation's first steps, and DFT finished it. No distortion of lower symmetry was looked for, except any that an order of spins or orbitals brings, so the crystal may be unstable against one.", "The hull is built from a list of measured and predicted phases of these elements, in the same method. Most of those were relaxed by a learned potential and then loosely by DFT, which in a few left the potential's cell as it was.", "In our tests the cohesive energies of 22 transition metals missed by 0.4 eV per atom on average, and a compound carries its elements' errors in proportion.", "The states at the Fermi level are averaged over about 0.1 eV.", "A label such as Y1 counts that element's sites, in the structure's order.", "The formation energy is relative to double hcp La and hcp Y (ferromagnetic in r²SCAN, unlike the real metal; the moments lower that metal by about 40 meV per Y atom).", "r²SCAN can give a metal moments that are too large, or that the real one lacks, and can choose the wrong order."], "values": {"formation_energy_eV_per_atom": 0.025, "energy_above_hull_meV_per_atom": 25, "cohesive_energy_eV_per_atom": 4.03, "band_gap_eV": 0.0, "states_at_fermi_level_per_eV_per_atom": 0.96, "unenhanced_sommerfeld_coefficient_mJ_per_K2_per_mol_of_atoms": 2.27, "density_g_per_cm3": 4.94, "volume_Å3_per_atom": 35.49, "magnetic_order": "antiferromagnetic", "kind_of_order_is_decided_in_this_method": true, "net_moment_μB_per_formula_unit": 0.0, "dimensions_of_bonding": 3, "is_polar": false, "nearest_neighbours_Å": {"Y–Y": 3.54, "La–La": 3.57}, "neighbours": {"La": "3 La (1 at 3.57 and 2 at 3.71 Å) and 9 Y at 3.63 to 3.88 Å [anticuboctahedron]", "Y1": "7 Y at 3.54 to 3.71 Å and 5 La (1 at 3.63, 2 at 3.66 and 2 at 3.88 Å) [anticuboctahedron]", "Y2": "8 Y at 3.62 to 3.71 Å and 4 La (2 at 3.70 and 2 at 3.71 Å) [anticuboctahedron]"}, "lowest_mixture_of_other_formulas": [{"formula": "Y", "share_of_atoms": 0.667}, {"formula": "La", "share_of_atoms": 0.333}], "energy_above_that_mixture_meV_per_atom": 25}, "structure": {"cell": {"a": 13.443, "b": 3.709, "c": 8.767, "beta": 103.04}, "sites": [["La", "4i", 0.0197, 0, 0.3054], ["Y", "4i", 0.2953, 0, 0.3578], ["Y", "4i", 0.3604, 0, 0.9725]], "relaxed_in": "r²SCAN", "before_relaxation": {"source": "a calculated one from the Alexandria database", "space_group": "C2/m", "cell": {"a": 13.263, "b": 3.71, "c": 8.616, "beta": 103.53}, "sites": [["La", "4i", 0.0262, 0, 0.3026], ["Y", "4i", 0.3026, 0, 0.3602], ["Y", "4i", 0.357, 0, 0.9727]]}}, "notes_on_the_results": {"notes": ["Another structure of this formula, one from Alexandria in space group P-3m1, lies 26 meV per atom above the crystal."]}, "run_times": {"relaxation_and_ground_state": ["The learned potential PET-MAD, first guess at the structure, which DFT may not use (6 atoms): 18 s on 4 vCPUs (AMD EPYC).", "r²SCAN single point, 11 runs (6 atoms): from 12 s (144 k-points, light settings) to 67 s (144 k-points, spin-polarised, light settings) on 4 vCPUs, summing to 7.1 min.", "r²SCAN single point, 20 runs (12 atoms, spin-polarised, light settings): from 15 s (75 k-points) to 2.3 min (96 k-points) on 16 vCPUs, summing to 15 min.", "r²SCAN relaxation, 6 runs (spin-polarised): from 30 s (6 atoms, 200 k-points, 4 steps) to 51 s (6 atoms, 200 k-points, 10 steps) on 16 vCPUs (AMD EPYC), summing to 4.2 min.", "r²SCAN single point with band energies (12 atoms, 240 k-points, bands at 167 k-points, spin-polarised): 40 s on 16 vCPUs (AMD EPYC).", "Together these used 5.7 vCPU-hours."]}}